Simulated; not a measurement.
{"formula": "Cs2CrI2Cl2", "space_group": "Cmce", "property": "magnetic ground state among collinear orders", "method": {"name": "r²SCAN+U+rVV10 (U = 1 eV on Cr)", "program": "dft", "known_error": "On oxides and halides with a U in our tests, it told rightly whether a magnet has a net moment or is an antiferromagnet in 158 of 184, missed measured ordered moments by 0.3 μB on average, and gave an order to 10 of 11 that really have none. Its competing phases and elements may have used any of our builds. Put on one zero, their energies agreed within 0.13 meV per atom in nine of ten, but about one magnetic run in fifty ended in another state."}, "notes": ["The moments are spins alone, and a site's is that within a sphere whose radius is about 0.4 of its atom's shortest bond.", "The values with spin–orbit coupling rest on a further run, with no atom moved and the spins started along c. All the others leave it out.", "In our tests on five chlorides and bromides, the gap in r²SCAN with a U was up to 1.5 eV too narrow."], "caution": "Some of these results are doubtful; see the notes after them.", "values": {"magnetic_order": "ferromagnetic", "kind_of_order_is_decided_in_this_method": false, "net_moment_μB_per_formula_unit": 4.0, "magnetisation_T": 0.18, "site_moments_μB": {"Cr": 3.49, "I": -0.03}, "with_spin_orbit": {"sizes_of_spin_moments_μB": {"Cr": 3.49}, "net_spin_moment_μB_per_formula_unit": 4.0}, "without_it_on_the_same_k_points": {"sizes_of_spin_moments_μB": {"Cr": 3.49}, "net_spin_moment_μB_per_formula_unit": 4.0}, "list_of_orders": [{"order": "parallel spins", "energy_meV_per_magnetic_atom": 0}, {"order": "spins opposed in none of the Cr–Cr pairs at 5.38 Å and all at 9.70 Å", "energy_meV_per_magnetic_atom": 0.1}, {"order": "spins opposed in 1/4 of the Cr–Cr pairs at 5.38 Å and 3/4 at 9.70 Å", "energy_meV_per_magnetic_atom": 11.8}, {"order": "spins opposed in half of the Cr–Cr pairs at 5.38 Å and none at 9.70 Å", "energy_meV_per_magnetic_atom": 23}, {"order": "spins opposed in all of the Cr–Cr pairs at 5.38 Å and all at 9.70 Å", "energy_meV_per_magnetic_atom": 48}]}, "structure": {"cell": {"a": 17.841, "b": 7.609, "c": 7.609}, "sites": [["Cs", "8d", 0.3722, 0, 0], ["Cr", "4a", 0, 0, 0], ["I", "8d", 0.1572, 0, 0], ["Cl", "8f", 0, 0.2225, 0.2225]], "relaxed_in": "r²SCAN+U+rVV10 (U = 1 eV on Cr)", "starting_structure": "a calculated one, made by putting other elements into a structure from the Materials Project or the Crystallography Open Database and relaxing it with the learned potential PET-OMat"}, "ground_state": {"method": "r²SCAN+U+rVV10", "program": "dft", "energy_above_hull_meV_per_atom": 0}, "notes_on_the_results": {"notes": ["By their coarse meshes of k-points, the list's energies can be several meV off.", "The magnetic order is undecided, since the lowest states are too close to rank with confidence. One of them has opposed spins and no net moment, and the values are for another. The pairs that Cl bridges at over 140° are Cr–Cl–Cr at 5.38 Å (180°).", "This is the lowest state found from eight collinear starts. The list's distances and energies, per Cr, are from rougher runs with fewer k-points, on the structure relaxed from parallel spins. With the full k-points, and relaxed only where that promised a gain, the best other state lies 0.1 meV per Cr higher. The gap depends on the order: in r²SCAN+U+rVV10 and on the same k-points, another state, with opposed spins and no net moment, has a gap that is 0.06 eV wider. The list leaves out further states, from +23 up.", "The electrons with a U may settle in several states, and this is the lowest that a search found in this cell."]}}